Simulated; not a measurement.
{"formula": "Cu", "space_group": "R-3m", "property": "Bader charges", "method": {"name": "r²SCAN, with Bader's analysis of the density", "program": "our DFT code", "known_error": "In our tests on over 100 crystals, our DFT code's and VASP's mean charges of an element differed by 0.01 e in the median, and by about 0.3 e at most, in perchlorates, where our DFT code's match a calculation with all the electrons."}, "notes": ["A Bader charge is not an oxidation state: in a salt it's usually smaller, and in an alloy it also counts how the atoms share the space.", "Our own script averages the atoms' charges, and gives any maximum of the density on a bond between two like atoms of a non-metal or metalloid to those atoms.", "Electrons between the atoms, as in an electride, count as an atom's unless the density has a maximum there."], "caution": "The crystal's structure or ground state is in some doubt; see the notes after the results.", "structure": {"cell": {"a": 2.526, "c": 18.635}, "sites": [["Cu", "3a", 0, 0, 0], ["Cu", "6c", 0, 0, 0.2224]], "relaxed_in": "r²SCAN", "starting_structure": "a calculated one from the Alexandria database"}, "values": {"mean_charges_e": {"Cu": 0.0}, "mean_basin_volumes_Å3": {"Cu": 11.4}}, "ground_state": {"method": "r²SCAN", "program": "our DFT code", "energy_above_hull_meV_per_atom": 6, "magnetic_order": "none"}, "notes_on_the_results": {"notes": ["The remaining notes are on the crystal's structure and ground state.", "Another structure of this formula, a measured one (COD 9013014) in space group Fm-3m, lies 6 meV per atom below the crystal."]}, "run_times": {"this_property": ["Our DFT code, r²SCAN single point with Bader charges (3 atoms, 8,000 k-points): 24 s on 4 vCPUs (AMD EPYC)."]}}